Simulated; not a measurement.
{"formula": "Mg14SnSb", "space_group": "P-6m2", "property": "Mössbauer parameters", "of": {"nucleus": "119Sn"}, "method": {"name": "r²SCAN", "program": "dft", "known_error": "In our tests its isomer shifts missed 27 measured ones by 0.12 mm/s on average, and its splittings were typically a quarter off, and too large for tin(II)."}, "notes": ["The parameters are for atoms at rest. Velocities are for the γ ray of 23.87 keV.", "The isomer shift is against CaSnO₃ or SnO₂, from the density at the nucleus by a straight line that is fitted to the measured shifts of 27 sites. How well it ranks similar crystals hasn't been tested.", "Spin–orbit coupling is left out, which can move the gradients at and beside Sn and Sb. In our tests it moved some heavy elements' by next to nothing, and Bi's in Bi₂Se₃ by over half."], "caution": "Some of these results are doubtful; see the notes after them.", "structure": {"cell": {"a": 6.335, "c": 10.385}, "sites": [["Mg", "2g", 0, 0, 0.2501], ["Mg", "3j", 0.8338, 0.1662, 0], ["Mg", "3k", 0.8341, 0.1659, 0.5], ["Mg", "6n", 0.5019, 0.4981, 0.249], ["Sn", "1c", "1/3", "2/3", 0], ["Sb", "1d", "1/3", "2/3", 0.5]], "relaxed_in": "r²SCAN", "starting_structure": "a calculated one from the Alexandria database"}, "values": {"sites": {"Sn": {"isomer_shift_mm_per_s": 2.26, "quadrupole_splitting_mm_per_s": null}}}, "ground_state": {"method": "r²SCAN", "program": "dft", "energy_above_hull_meV_per_atom": 74, "magnetic_order": "none"}, "notes_on_the_results": {"notes": ["At Sn the quadrupole splitting comes out as 0.28 mm/s in size. That isn't given as a value, since a coarser mesh of k-points changes it by 0.10 mm/s.", "The remaining notes are on the crystal's structure and ground state.", "Learned potentials relaxed some other structures of this formula and put them higher, and DFT didn't calculate them, so one may still be lower."]}, "run_times": {"this_property": ["r²SCAN single point with electric field gradients (16 atoms, 600 k-points): 20 s on 16 vCPUs (AMD EPYC).", "r²SCAN single point with electric field gradients (16 atoms, 320 k-points): 26 s on 4 vCPUs (AMD EPYC).", "Together these used 7.1 vCPU-minutes."]}}